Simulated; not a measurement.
{"formula": "Cs3PdAu2Br9", "space_group": "P-3m1", "property": "optical response and colour of a metal", "method": {"name": "r²SCAN+rVV10", "program": "dft", "known_error": "In our tests on 21 metals, its reflectance near 633 nm missed the measured one by 4 percentage points in the median, but by 19 to 28 in copper, TiN and AuAl₂, and in an earlier test by 38 in VN."}, "notes": ["The spectrum is that of independent particles, without local fields or spin–orbit coupling. The free electrons' damping isn't calculated, but taken as 0.1 eV. The transitions between bands are smeared by 0.1 eV, and their lifetimes, which would smooth peaks and dips, are left out.", "A reflectance is a flat surface's at normal incidence, and the colour is that of its mirror reflection in daylight. They and ε are means over polarisations. The film is free-standing and has that mean ε, and the sunlight is AM1.5G. The sphere is far smaller than the wavelength, and a value for a range is a mean over photon energy. The dip is the lowest clear local minimum from 390 to 750 nm, and its place is only rough.", "The lowest plasmon is taken as the first energy at which ε₁ rises through zero with an ε₂ under 2, or under 5 if that zero is sharp. The strongest peak of energy loss can lie far higher."], "caution": "The crystal's structure or ground state is in some doubt; see the notes after the results.", "structure": {"cell": {"a": 7.528, "c": 9.198}, "sites": [["Cs", "1a", 0, 0, 0], ["Cs", "2d", "1/3", "2/3", 0.3326], ["Pd", "1b", 0, 0, 0.5], ["Au", "2d", "1/3", "2/3", 0.8294], ["Br", "3e", 0.5, 0, 0], ["Br", "6i", 0.1631, 0.8369, 0.6616]], "relaxed_in": "r²SCAN+rVV10", "starting_structure": "a calculated one from the Alexandria database"}, "values": {"unscreened_plasma_energy_of_free_electrons_eV": 3.3, "polarisation_of_plasmon_and_onset": "none, as they are those of the mean ε", "lowest_plasmon_eV": 2.08, "interband_onset_eV": null, "width_of_clear_window_above_plasmon_eV": 0.0, "reflectance_percent": {"450 nm": 14, "550 nm": 11, "633 nm": 32, "650 nm": 37}, "permittivity_at_633_nm": {"ε1": -0.75, "ε2": 1.8}, "dip_in_reflectance": {"wavelength_nm": 520, "reflectance_percent": 10}, "interband_ε2": {"0.5 eV": 24, "0.75 eV": 11, "1 eV": 8.5, "1.25 eV": 4.4, "1.5 eV": 2.8, "2 eV": 1.6, "3 eV": 2.7, "5 eV": 0.89}, "plasmonic_quality_−ε1/ε2_at_633_nm": 0.42, "colour_CIELAB": {"L*": 45, "a*": 25, "b*": 4, "C*": 25}, "sunlight_absorbed_by_an_opaque_piece_percent": 54, "daylight_through_a_10_nm_film_percent": 82, "width_of_hyperbolic_range_eV": 0.0, "absorption_of_a_small_sphere_in_water_um2_per_um3": {"400 to 700 nm": 25, "700 to 1350 nm": 31}, "mean_interband_ε2_from_800_to_2500_nm": 8.5}, "ground_state": {"method": "r²SCAN+rVV10", "program": "dft", "energy_above_hull_meV_per_atom": 22, "magnetic_order": "none"}, "notes_on_the_results": {"notes": ["With the transitions between bands, the lowest plasmon lies at 2.08 eV, where the mean ε₁ rises through zero and ε₂, with the free electrons' part, is 1.7. By axis, the lowest plasmons are: 2.05 eV across c and 2.12 eV along c.", "Up to 8 eV, the mean ε₂ of the transitions between bands has a local peak of 3.0 at 3.2 eV. It is already over 1 at 0.3 eV, the lowest energy that is looked at, so no onset is given. But it falls under 1 higher up. Counting only energies below 5 eV, it stays there longest from 4.61 eV, and that stretch ends at 6.30 eV. It is over 1 at the plasmon, so no clear window, in which it would stay under 1, opens there.", "At 633 nm, by axis, ε is −0.55 + 1.9i across c and −1.1 + 1.6i along c. Depending on the polarisation, it reflects 28% across c and 40% along c, a contrast of 12 points.", "Between 0.5 and 5 eV, a small sphere of it in water absorbs with its most prominent peak at 1.65 eV, where its cross-section for each volume is 63 μm² per μm³ and ε is −3.5 + 2.8i for the polarisation that absorbs most. The sphere's plasmon needs ε₁ near −3.5 and a small ε₂.", "From 2.06 eV to 2.11 eV, ε₁ is negative for one polarisation and positive for another. But to count as hyperbolic it has to be larger in size than ε₂ in both, and no such range is 0.05 eV wide. Within that stretch it comes nearest at 2.09 eV, where ε is 0.19 + 1.8i across c and −0.18 + 1.5i along c.", "The remaining notes are on the crystal's structure and ground state.", "In our runs, under 1% of the halogen-rich crystals that began from a measured structure were metals without moments. So the real crystal may distort, split its valences or take moments, and have a gap, though HSE06 seldom opened one in such a metal's own structure."]}, "run_times": {"this_property": ["r²SCAN+rVV10 single point with independent-particle optics (15 atoms, 144 k-points, 201 bands, k·p interpolation between the k-points): 1.8 min on 16 vCPUs (Intel Xeon)."]}}